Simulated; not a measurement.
{"formula": "Sr5Pt2Zn5", "space_group": "C2/m", "property": "optical response and colour of a metal", "method": {"name": "r²SCAN", "program": "dft", "known_error": "In our tests on 21 metals, its reflectance near 633 nm missed the measured one by 4 percentage points in the median, but by 19 to 28 in copper, TiN and AuAl₂, and in an earlier test by 38 in VN."}, "notes": ["The spectrum is that of independent particles, without local fields or spin–orbit coupling. The free electrons' damping isn't calculated, but taken as 0.1 eV. The transitions between bands are smeared by 0.1 eV, and their lifetimes, which would smooth peaks and dips, are left out.", "A reflectance is a flat surface's at normal incidence, and the colour is that of its mirror reflection in daylight. They and ε are means over polarisations. The film is free-standing and has that mean ε, and the sunlight is AM1.5G. The sphere is far smaller than the wavelength, and a value for a range is a mean over photon energy.", "The lowest plasmon is taken as the first energy at which ε₁ rises through zero with an ε₂ under 2, or under 5 if that zero is sharp. The strongest peak of energy loss can lie far higher. Over 8 eV ε₁ often grazes zero, so the plasmon can be many eV wide, and another zero could have counted. Its energy hasn't been tested against measurement."], "values": {"unscreened_plasma_energy_of_free_electrons_eV": 3.35, "least_unscreened_plasma_energy_over_polarisations_eV": 2.98, "polarisation_of_plasmon_and_onset": "in the direction in which the crystal conducts best", "lowest_plasmon_eV": 8.07, "interband_onset_eV": null, "reflectance_percent": {"450 nm": 44, "550 nm": 56, "633 nm": 62, "650 nm": 63}, "permittivity_at_633_nm": {"ε1": -7.6, "ε2": 9.4}, "interband_ε2": {"0.5 eV": 68, "0.75 eV": 51, "1 eV": 36, "1.25 eV": 21, "1.5 eV": 15, "2 eV": 8.9, "3 eV": 6.5, "5 eV": 2.9}, "plasmonic_quality_−ε1/ε2_at_633_nm": 0.81, "colour_CIELAB": {"L*": 80, "a*": 1, "b*": 12, "C*": 12}, "sunlight_absorbed_by_an_opaque_piece_percent": 36, "daylight_through_a_10_nm_film_percent": 46, "width_of_hyperbolic_range_eV": 0.0, "absorption_of_a_small_sphere_in_water_um2_per_um3": {"400 to 700 nm": 33, "700 to 1350 nm": 6.7}, "mean_interband_ε2_from_800_to_2500_nm": 36}, "structure": {"cell": {"a": 16.338, "b": 4.315, "c": 11.958, "beta": 129.03}, "sites": [["Sr", "2a", 0, 0, 0], ["Sr", "4i", 0.3002, 0, 0.4143], ["Sr", "4i", 0.381, 0, 0.1812], ["Pt", "4i", 0.3896, 0, 0.7379], ["Zn", "2c", 0, 0, 0.5], ["Zn", "4i", 0.0662, 0, 0.3287], ["Zn", "4i", 0.294, 0, 0.8426]], "relaxed_in": "r²SCAN", "starting_structure": "a calculated one from the Alexandria database"}, "ground_state": {"method": "r²SCAN", "program": "dft", "energy_above_hull_meV_per_atom": 42, "magnetic_order": "none"}, "notes_on_the_results": {"notes": ["The free electrons' plasma energy is 3.35 eV (3.5 along b, 3.5 nearly perpendicular to the bc plane and 3.0 at 4° from c). The plasmon is given for light polarised in the direction in which the crystal conducts best. With the transitions between bands, the lowest plasmon lies at 8.07 eV, where that polarisation's ε₁ rises through zero and ε₂, with the free electrons' part, is 1.7.", "For light polarised in the direction in which the crystal conducts best, the ε₂ of the transitions between bands is already over 1 at 0.3 eV, the lowest energy that is looked at, so no onset is given. A clear window, in which it stays under 1 just above the plasmon, is looked for only where the plasmon lies under 5 eV.", "At 633 nm, by axis, ε is −12 + 9.1i at 19° from c, −6.5 + 13i along b and −3.8 + 5.7i at 58° from a. Depending on the polarisation, the reflectance runs from 52 to 74%, a contrast of 22 points.", "The absorption of a small sphere of it in water has no strong, clear peak between 0.5 and 5 eV, but rises to 121 μm² per μm³ by 5 eV. The sphere's plasmon needs ε₁ near −3.5 and a small ε₂.", "From 5.32 eV to 6.64 eV, ε₁ is negative for one polarisation and positive for another, and that is the widest of several such stretches. But to count as hyperbolic it has to be larger in size than ε₂ in both, and no such range is 0.05 eV wide. Within that stretch it comes nearest at 5.96 eV, where ε is −1.0 + 1.8i at 24° from c and 0.45 + 3.0i at 63° from a."]}, "run_times": {"this_property": ["r²SCAN single point with independent-particle optics (12 atoms, 200 k-points, 100-point k-mesh for the optics, 200 bands, k·p interpolation between the k-points): 65 s on 16 vCPUs (AMD EPYC)."]}}